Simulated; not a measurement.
{"formula": "HfCo5P2", "space_group": "Immm", "property": "relaxed structure and formation energy", "method": {"name": "r²SCAN", "program": "dft", "known_error": "On magnetic metals in our tests, it missed measured formation enthalpies by 0.08 eV per atom and volumes by 2% on average. Its competing phases and elements may have used any of our builds. Put on one zero, their energies agreed within 0.13 meV per atom in nine of ten, but about one magnetic run in fifty ended in another state."}, "notes": ["A learned potential took the relaxation's first steps, and DFT finished it. No distortion of lower symmetry was looked for, except any that an order of spins or orbitals brings, so the crystal may be unstable against one.", "The values with spin–orbit coupling rest on a further run, with no atom moved and the spins started along c. All the others leave it out.", "The hull is built from a list of measured and predicted phases of these elements, in the same method. Most of those were relaxed by a learned potential and then loosely by DFT, which in a few left the potential's cell as it was.", "In our tests the cohesive energies of 22 transition metals missed by 0.4 eV per atom on average, and a compound carries its elements' errors in proportion.", "The states at the Fermi level are averaged over about 0.1 eV.", "A label such as Co1 counts that element's sites, in the structure's order.", "The formation energy is relative to hcp Hf, ferromagnetic fcc Co (lower in r²SCAN than its usual form) and black P (measured enthalpies usually start from red P or else from white P, which lies higher).", "Our list of phases has no other structure of this formula, so none was compared.", "r²SCAN puts the magnetic metals Cr, Fe and Co too low in energy beside many of their compounds, so one that has been made can seem unstable, most of all where that element is among its competing phases. In our tests, the formation energies of CoSb, Co₂P, Zr₂Co, HfCo₂, FeGe, FeSi and Cr₃Si lay about 0.1 to 0.2 eV per atom above measured ones, but those of Pt's alloys with Cr or Fe (CrPt₃, FePt, FePt₃ and Fe₃Pt) lay about as far below."], "caution": "Some of these results are doubtful; see the notes after them.", "values": {"formation_energy_eV_per_atom": -0.5, "energy_above_hull_meV_per_atom": 128, "cohesive_energy_eV_per_atom": 5.1, "band_gap_eV": 0.0, "states_at_fermi_level_per_eV_per_atom": 0.5, "unenhanced_sommerfeld_coefficient_mJ_per_K2_per_mol_of_atoms": 1.19, "density_g_per_cm3": 9.55, "volume_Å3_per_atom": 11.63, "magnetic_order": "antiferromagnetic", "kind_of_order_is_decided_in_this_method": true, "net_moment_μB_per_formula_unit": 0.0, "formation_energy_with_spin_orbit_eV_per_atom": -0.5, "band_gap_with_spin_orbit_eV": 0.0, "states_at_fermi_level_with_spin_orbit_per_eV_per_atom": 0.51, "dimensions_of_bonding": 3, "is_polar": false, "nearest_neighbours_Å": {"Co–P": 2.12, "Hf–P": 2.75}, "neighbours": {"Hf": "4 P at 2.75 Å, 14 Co (8 at 2.87, 2 at 3.14 and 4 at 3.27 Å) and 2 Hf at 3.46 Å", "Co1": "2 P at 2.14 Å (180° apart), 8 Co at 2.46 Å and 2 Hf at 3.14 Å", "Co2": "3 P (1 at 2.12 and 2 at 2.30 Å), 6 Co at 2.45 to 2.58 Å and 3 Hf (2 at 2.87 and 1 at 3.27 Å)", "P": "7 Co (2 at 2.12, 1 at 2.14 and 4 at 2.30 Å) and 2 Hf at 2.75 Å"}, "lowest_mixture_of_other_formulas": [{"formula": "Hf2Co4P3", "space_group": "P-62m", "share_of_atoms": 0.422, "formation_energy_eV_per_atom": -0.943, "structure_is_from": "the Materials Project"}, {"formula": "Hf2Co12P7", "space_group": "P-6", "share_of_atoms": 0.328, "formation_energy_eV_per_atom": -0.701, "structure_is_by_analogy": true}, {"formula": "Co", "share_of_atoms": 0.25}], "energy_above_that_mixture_meV_per_atom": 128}, "structure": {"cell": {"a": 3.461, "b": 6.281, "c": 8.559}, "sites": [["Hf", "2a", 0, 0, 0], ["Co", "2d", 0.5, 0, 0.5], ["Co", "8l", 0, 0.1948, 0.3541], ["P", "4j", 0.5, 0, 0.2504]], "relaxed_in": "r²SCAN", "before_relaxation": {"source": "a calculated one from the Alexandria database", "space_group": "Immm", "cell": {"a": 3.489, "b": 6.332, "c": 8.615}, "sites": [["Hf", "2a", 0, 0, 0], ["Co", "2d", 0.5, 0, 0.5], ["Co", "8l", 0, 0.1953, 0.3546], ["P", "4j", 0.5, 0, 0.2506]]}}, "notes_on_the_results": {"notes": ["Through its 4 P, Hf shares edges with 2 Hf and 4 Co, and corners with 20 Co. Through its 2 P, Co1 shares corners with 4 Hf and 12 Co (Co–P–Co 67 to 115°). Through its 3 P, Co2 shares edges with 1 Hf and 3 Co, and corners with 4 Hf and 12 Co (Co–P–Co 67 to 135°).", "DFT often gives a metal weak moments that the real one lacks, so this one's may not be real."]}, "run_times": {"relaxation_and_ground_state": ["The learned potential PET-OMat, first guess at the structure, which DFT may not use (8 atoms): 10 s on 4 vCPUs (AMD EPYC).", "r²SCAN single point, 14 runs: from 8 s (8 atoms, 360 k-points, spin-polarised, light settings) to 45 s (8 atoms, 320 k-points, spin-polarised, light settings) on 4 vCPUs, summing to 5.4 min.", "r²SCAN single point, 7 runs (spin-polarised): from 11 s to 30 s (both of those: 16 atoms, 180 k-points, light settings) on 16 vCPUs, summing to 2.1 min.", "r²SCAN relaxation, 4 runs: from 7 s (8 atoms, 432 k-points, 6 steps) to 22 s (8 atoms, 432 k-points, spin-polarised, 7 steps) on 16 vCPUs (AMD EPYC), summing to 67 s.", "r²SCAN single point with band energies (16 atoms, 540 k-points, bands at 224 k-points, spin-polarised): 54 s on 16 vCPUs (AMD EPYC).", "r²SCAN single point with density of states (16 atoms, 108 k-points, 864-point k-mesh for the density of states, spin-polarised): 24 s on 16 vCPUs (AMD EPYC).", "r²SCAN+SOC single point with density of states (16 atoms, 108 k-points, 864-point k-mesh for the density of states): 82 s on 16 vCPUs (AMD EPYC).", "Together these used 1.9 vCPU-hours."]}}